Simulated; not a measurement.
{"formula": "CaRuO4", "space_group": "I4_1/amd", "property": "band gap", "method": {"name": "HSE06, without phonons or spin–orbit coupling", "program": "dft", "known_error": "In our one test on a magnet of a 4d or 5d metal HSE06's gap was about 2 eV wider than the measured one, and in 44 magnetic insulators of 3d metals it missed by 0.7 eV on average."}, "notes": ["An atomic sphere holds only a third to three quarters of a 4d or 5d ion's spin.", "Coordinates of k are in the reciprocal axes of the conventional cell.", "The remaining notes are on the crystal's structure and ground state.", "r²SCAN can choose the wrong magnetic order, or give one to a crystal that really has none."], "caution": "The crystal's structure or ground state is in some doubt; see the notes after the results.", "values": {"band_gap_eV": 2.42, "gap_type": "indirect", "valence_top_at": "zone-boundary point k = (1, 0, 0)", "conduction_bottom_at": "Γ", "least_direct_gap_eV": 2.53, "least_direct_gap_at": "zone-boundary point k = (1, 0, 0)", "sizes_of_the_largest_moments_within_atomic_spheres_μB": {"Ru": 0.82, "O": 0.17}}, "structure": {"origin_choice": 2, "cell": {"a": 7.367, "c": 6.514}, "sites": [["Ca", "4a", 0, 0.75, 0.125], ["Ru", "4b", 0, 0.25, 0.375], ["O", "16h", 0, 0.0651, 0.2021]], "relaxed_in": "r²SCAN", "starting_structure": "a calculated one from the Alexandria database"}, "ground_state": {"method": "r²SCAN", "program": "dft", "energy_above_hull_meV_per_atom": 57, "band_gap_eV": 1.16, "magnetic_order": "antiferromagnetic"}, "notes_on_the_results": {"notes": ["The remaining notes are on the crystal's structure and ground state.", "Another structure of this formula, one from OQMD in space group Pbcn, lies 53 meV per atom below the crystal.", "The ground state leaves out spin–orbit coupling, which is strong on Ru, and can change or remove the moments, and with them the order and any gap."]}, "run_times": {"this_property": ["HSE06 single point with band energies (12 atoms, 45 k-points, bands at 5 k-points, spin-polarised): 43 s on 16 vCPUs (AMD EPYC)."]}}